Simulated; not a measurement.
{"formula": "BaAu2S2", "space_group": "I4_1/amd", "property": "electronic permittivity and Born charges", "method": {"name": "HSE06 perturbation theory, with the ions held, on the structure from r²SCAN+rVV10", "program": "dft", "known_error": "In our tests of HSE06 on 19 crystals without moments, the electronic permittivity was typically 2% from the measured one, and at worst 35% too low."}, "notes": ["Those differ slightly, which adds to the error of any difference between the runs, and can by itself fail a check.", "The indices and the reflectance, at normal incidence, hold well below the gap and above the vibrations, and the polarisability is by Clausius and Mossotti's relation. A single permittivity is a mean over directions, and the single index and the reflectance follow from the mean electronic permittivity. The principal indices are listed lowest first, and the birefringence is their spread.", "Tensors have x along a and y in the plane of a and b, and a Born tensor is that of the atom at its site's listed position, with a row for each direction of the field.", "The structure's stability wasn't tested in HSE06.", "The values leave out spin–orbit coupling.", "The remaining notes are on the crystal's structure and ground state.", "The gap in r²SCAN+rVV10 is typically 20 to 30% too narrow, by our tests."], "caution": "Some of these results are doubtful; see the notes after them.", "values": {"electronic_permittivity": 5.57, "refractive_index": 2.36, "principal_refractive_indices": [2.355, 2.355, 2.369], "birefringence": 0.014, "reflectance_below_the_gap": 0.164, "electronic_polarisability_Å3_per_formula_unit": 19.0, "electronic_permittivity_tensor": [[5.55, 0, 0], [0, 5.55, 0], [0, 0, 5.61]], "born_charges_e": [{"site": "Ba", "mean": 2.98, "tensor": [[2.91, 0, 0], [0, 2.91, 0], [0, 0, 3.12]]}, {"site": "Au", "mean": 0.19, "tensor": [[-0.44, 0, 0], [0, 0.55, 0.66], [0, 0.24, 0.45]]}, {"site": "S", "mean": -1.68, "tensor": [[-1.42, 0, 0], [0, -1.6, 0], [0, 0, -2.01]]}]}, "structure": {"origin_choice": 2, "cell": {"a": 6.411, "c": 12.801}, "sites": [["Ba", "4a", 0, 0.75, 0.125], ["Au", "8d", 0, 0, 0.5], ["S", "8e", 0, 0.25, 0.1201]], "relaxed_in": "r²SCAN+rVV10", "starting_structure": "a measured one from the Crystallography Open Database"}, "ground_state": {"method": "r²SCAN+rVV10", "program": "dft", "energy_above_hull_meV_per_atom": 0, "magnetic_order": "none"}, "notes_on_the_results": {"notes": ["The field's k-mesh was a little too coarse. So HSE06's response is corrected by two thirds of the change that r²SCAN shows from that mesh to a converged one, since HSE06's electronic permittivity changed by about that share in our tests. Uncorrected, the mean electronic permittivity is 5.43."]}, "run_times": {"this_property": ["HSE06 single point (10 atoms, 16 k-points): 9 s on 16 vCPUs (AMD EPYC).", "HSE06 DFPT permittivity and Born charges with their ground state (10 atoms, 16 k-points): 4.6 min on 16 vCPUs (AMD EPYC).", "r²SCAN DFPT permittivity and Born charges with their ground state (10 atoms, 16 k-points): 48 s on 4 vCPUs (AMD EPYC).", "r²SCAN DFPT permittivity and Born charges with their ground state (10 atoms, 75 k-points, 75-point k-mesh for the density and further k-points of its own for the field's response): 20 s on 16 vCPUs (AMD EPYC).", "Together these used 84 vCPU-minutes."]}}